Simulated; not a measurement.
{"series": "The P–Ti system: Hall coefficients", "what_changes": "the structure, and the share of Ti where the formulas differ", "about": "These values are gathered from the members' own records, and the series may have further members that aren't given here. A pair of members is compared in the methods that have both. The methods disagree on it if two put it in opposite orders, each by more than any stated margin, and it's otherwise too close to tell if one is within that margin. Signs are counted likewise. A percentage is null where the mean size is within the margin. Agreement between methods doesn't show that they're right.", "quantities": [{"quantity": "the mean weak-field Hall coefficient at 295 K, for equal mean free paths, in 1e-10 m³/C", "methods_and_checks": ["Plane-wave PAW DFT, on perfect crystals at zero pressure, some of which may really be disordered, or stable only at another pressure or temperature. The main method is r²SCAN. Every method takes the main one's 0 K lattice. The transport is semiclassical, and the scattering isn't calculated: all states are assumed to have equal paths. The mean is a third of the Hall tensor's trace, and is negative for electrons. Our Hall coefficients missed their lab check, which was fixed beforehand for equal paths. In 15 nonmagnetic compounds at room temperature, two of them silicides and none an aluminide, the main method's differed from the measured ones by a median 59%, with one sign wrong, and 5 of 14 elements' signs were wrong too. For equal times the compounds' differed by 57%, with no sign wrong. With the phonons' own scattering they differed by 39%, with no sign wrong, in the 14 that gave a value. Most of the measurements are of films or were read off figures, and three doubtful ones were left out. Other studies of three of our worst misses, which we looked for only afterwards, differ from those used by up to tenfold and lie nearer to ours, so these figures may overstate our errors up to twofold."], "members": [{"member": "TiP2 (Pnma)", "note": "In r²SCAN its ρλ differs 2.2-fold between directions, so a polycrystal's Hall coefficient can lie far from this mean.", "r²SCAN": -12.3, "PBEsol": -11.3, "LAK": -12.4, "HSE06": -13.7}, {"member": "TiP (P6_3/mmc)", "note": "The mean Hall coefficient's sign depends on the scattering: r²SCAN's for equal paths is the opposite of that for equal times, and so may be wrong. In r²SCAN its bands' parts of the mean Hall coefficient for equal paths nearly cancel, so unequal scattering could change even its sign.", "r²SCAN": -0.606, "PBEsol": -1.24, "LAK": -1.0, "HSE06": -1.34}, {"member": "Ti4P3 (I-43d)", "note": "In HSE06 the program warned of a possible lower state, with a gap or unpaired spins, though true metals can get that warning too. None was searched for.", "r²SCAN": -3.49, "PBEsol": -3.4, "LAK": -3.43, "HSE06": -3.23}, {"member": "Ti2P (P-62m)", "note": "In HSE06 the program warned of a possible lower state, with a gap or unpaired spins, though true metals can get that warning too. None was searched for.", "r²SCAN": -3.72, "PBEsol": -3.37, "LAK": -2.82, "HSE06": -5.04}], "agreement": {"margin": 0.05, "all methods": {"on_each_member's_sign": {"agree": 4, "disagree": 0}, "on_each_pair's_order": {"agree": 5, "disagree": 1}}, "PBEsol against r²SCAN": {"on_each_member's_sign": {"agree": 4, "disagree": 0}, "on_each_pair's_order": {"agree": 5, "disagree": 0, "too_close_to_tell": 1}, "mean_difference": 0.202, "mean_absolute_difference_as_percent_of_the_mean_size": 10.3, "mean_absolute_difference_in_changes_between_members_as_percent_of_their_mean_size": 14.6}, "LAK against r²SCAN": {"on_each_member's_sign": {"agree": 4, "disagree": 0}, "on_each_pair's_order": {"agree": 5, "disagree": 1}, "mean_difference": 0.117, "mean_absolute_difference_as_percent_of_the_mean_size": 7.2, "mean_absolute_difference_in_changes_between_members_as_percent_of_their_mean_size": 11.4}, "HSE06 against r²SCAN": {"on_each_member's_sign": {"agree": 4, "disagree": 0}, "on_each_pair's_order": {"agree": 6, "disagree": 0}, "mean_difference": -0.798, "mean_absolute_difference_as_percent_of_the_mean_size": 18.5, "mean_absolute_difference_in_changes_between_members_as_percent_of_their_mean_size": 15.8}}}, {"quantity": "the mean weak-field Hall coefficient at 295 K, for equal relaxation times, in 1e-10 m³/C", "methods_and_checks": ["Plane-wave PAW DFT, on perfect crystals at zero pressure, some of which may really be disordered, or stable only at another pressure or temperature. The main method is r²SCAN. Every method takes the main one's 0 K lattice. The transport is semiclassical, and the scattering isn't calculated: all states are assumed to have equal times. The mean is a third of the Hall tensor's trace, and is negative for electrons. Our Hall coefficients missed their lab check, which was fixed beforehand for equal paths. In 15 nonmagnetic compounds at room temperature, two of them silicides and none an aluminide, the main method's differed from the measured ones by a median 59%, with one sign wrong, and 5 of 14 elements' signs were wrong too. For equal times the compounds' differed by 57%, with no sign wrong. With the phonons' own scattering they differed by 39%, with no sign wrong, in the 14 that gave a value. Most of the measurements are of films or were read off figures, and three doubtful ones were left out. Other studies of three of our worst misses, which we looked for only afterwards, differ from those used by up to tenfold and lie nearer to ours, so these figures may overstate our errors up to twofold."], "members": [{"member": "TiP2 (Pnma)", "note": "In r²SCAN its ρλ differs 2.2-fold between directions, so a polycrystal's Hall coefficient can lie far from this mean.", "r²SCAN": -6.82, "PBEsol": -6.31, "LAK": -7.34, "HSE06": -9.11}, {"member": "TiP (P6_3/mmc)", "note": "The mean Hall coefficient's sign depends on the scattering: r²SCAN's for equal paths is the opposite of that for equal times, and so may be wrong. In r²SCAN its bands' parts of the mean Hall coefficient for equal paths nearly cancel, so unequal scattering could change even its sign.", "r²SCAN": 1.2, "PBEsol": 0.375, "LAK": 0.667, "HSE06": 1.28}, {"member": "Ti4P3 (I-43d)", "note": "In HSE06 the program warned of a possible lower state, with a gap or unpaired spins, though true metals can get that warning too. None was searched for.", "r²SCAN": -2.14, "PBEsol": -2.04, "LAK": -2.04, "HSE06": -1.74}, {"member": "Ti2P (P-62m)", "note": "In HSE06 the program warned of a possible lower state, with a gap or unpaired spins, though true metals can get that warning too. None was searched for.", "r²SCAN": -1.82, "PBEsol": -0.468, "LAK": -0.936, "HSE06": -5.39}], "agreement": {"margin": 0.05, "all methods": {"on_each_member's_sign": {"agree": 4, "disagree": 0}, "on_each_pair's_order": {"agree": 5, "disagree": 1}}, "PBEsol against r²SCAN": {"on_each_member's_sign": {"agree": 4, "disagree": 0}, "on_each_pair's_order": {"agree": 6, "disagree": 0}, "mean_difference": 0.284, "mean_absolute_difference_as_percent_of_the_mean_size": 23.3, "mean_absolute_difference_in_changes_between_members_as_percent_of_their_mean_size": 28.5}, "LAK against r²SCAN": {"on_each_member's_sign": {"agree": 4, "disagree": 0}, "on_each_pair's_order": {"agree": 6, "disagree": 0}, "mean_difference": -0.0172, "mean_absolute_difference_as_percent_of_the_mean_size": 17.0, "mean_absolute_difference_in_changes_between_members_as_percent_of_their_mean_size": 20.0}, "HSE06 against r²SCAN": {"on_each_member's_sign": {"agree": 4, "disagree": 0}, "on_each_pair's_order": {"agree": 5, "disagree": 1}, "mean_difference": -1.34, "mean_absolute_difference_as_percent_of_the_mean_size": 52.9, "mean_absolute_difference_in_changes_between_members_as_percent_of_their_mean_size": 58.6}}}, {"quantity": "the transverse magnetoresistance at 295 K, in 10 T and for a path of 10 nm, in %", "methods_and_checks": ["Plane-wave PAW DFT, on perfect crystals at zero pressure, some of which may really be disordered, or stable only at another pressure or temperature. The main method is r²SCAN. Every method takes the main one's 0 K lattice. The transport is semiclassical, and the scattering isn't calculated: all states are assumed to have equal paths. It's a mean over three axes at right angles, and has no lab check."], "members": [{"member": "TiP2 (Pnma)", "r²SCAN": 2.6, "PBEsol": 3.3, "LAK": 2.4, "HSE06": 2.6}, {"member": "TiP (P6_3/mmc)", "r²SCAN": 2.2, "PBEsol": 2.4, "LAK": 2.3, "HSE06": 2.4}, {"member": "Ti4P3 (I-43d)", "note": "In HSE06 the program warned of a possible lower state, with a gap or unpaired spins, though true metals can get that warning too. None was searched for.", "r²SCAN": 1.8, "PBEsol": 1.8, "LAK": 1.7, "HSE06": 1.5}, {"member": "Ti2P (P-62m)", "note": "In HSE06 the program warned of a possible lower state, with a gap or unpaired spins, though true metals can get that warning too. None was searched for.", "r²SCAN": 1.8, "PBEsol": 1.7, "LAK": 1.8, "HSE06": 1.9}], "agreement": {"margin": 0.01, "all methods": {"on_each_member's_sign": {"agree": 4, "disagree": 0}, "on_each_pair's_order": {"agree": 5, "disagree": 1}}, "PBEsol against r²SCAN": {"on_each_member's_sign": {"agree": 4, "disagree": 0}, "on_each_pair's_order": {"agree": 5, "disagree": 0, "too_close_to_tell": 1}, "mean_difference": 0.2, "mean_absolute_difference_as_percent_of_the_mean_size": 11.9, "mean_absolute_difference_in_changes_between_members_as_percent_of_their_mean_size": 92.9}, "LAK against r²SCAN": {"on_each_member's_sign": {"agree": 4, "disagree": 0}, "on_each_pair's_order": {"agree": 5, "disagree": 0, "too_close_to_tell": 1}, "mean_difference": -0.05, "mean_absolute_difference_as_percent_of_the_mean_size": 4.8, "mean_absolute_difference_in_changes_between_members_as_percent_of_their_mean_size": 35.7}, "HSE06 against r²SCAN": {"on_each_member's_sign": {"agree": 4, "disagree": 0}, "on_each_pair's_order": {"agree": 5, "disagree": 0, "too_close_to_tell": 1}, "mean_difference": 0.0, "mean_absolute_difference_as_percent_of_the_mean_size": 7.1, "mean_absolute_difference_in_changes_between_members_as_percent_of_their_mean_size": 57.1}}}]}